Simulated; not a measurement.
{"formula": "K2GaAsI6", "space_group": "R3", "property": "relaxed structure and formation energy", "method": {"name": "r²SCAN+rVV10", "program": "our DFT code"}, "notes": ["The values with spin–orbit coupling rest on a further run, with no atom moved. All the others leave it out. In our tests on six compounds, our DFT code and VASP differed by 0.01 eV per atom on average in the coupling's effect on the formation energy.", "The hull is built from a list of measured and predicted phases of these elements, in the same method. Most of those were relaxed by a learned potential and then loosely by DFT, which in a few left the potential's cell as it was.", "A label such as K1 counts that element's sites, in the structure's order.", "Our list of phases has no other structure of this formula, so none was compared.", "Its two gaps alone don't show whether spin–orbit coupling has inverted the bands.", "With spin–orbit coupling a gap in r²SCAN+rVV10 is usually too narrow, unless the bands are inverted, so it needn't be nearer the real one than the gap without."], "caution": "Some of these results are doubtful; see the notes after them.", "structure": {"cell": {"a": 8.216, "c": 19.959}, "sites": [["K", "3a", 0, 0, 0], ["K", "3a", 0, 0, 0.496], ["Ga", "3a", 0, 0, 0.2313], ["As", "3a", 0, 0, 0.7292], ["I", "9b", 0.0116, 0.4366, 0.4752], ["I", "9b", 0.1004, 0.7546, 0.3104]], "relaxed_in": "r²SCAN+rVV10", "before_relaxation": {"source": "a guess, made by putting other elements into a known structure and scaling its cell", "space_group": "R3", "cell": {"a": 8.284, "c": 21.619}, "sites": [["K", "3a", 0, 0, 0], ["K", "3a", 0, 0, 0.4896], ["Ga", "3a", 0, 0, 0.2067], ["As", "3a", 0, 0, 0.6969], ["I", "9b", 0.0137, 0.3898, 0.4345], ["I", "9b", 0.0673, 0.6828, 0.279]]}}, "values": {"formation_energy_eV_per_atom": -0.795, "energy_above_hull_meV_per_atom": 157, "cohesive_energy_eV_per_atom": 2.46, "band_gap_eV": 0.24, "gap_is_direct": true, "least_direct_gap_eV": 0.24, "density_g_per_cm3": 4.2, "volume_Å3_per_atom": 38.89, "magnetic_order": "none", "formation_energy_with_spin_orbit_eV_per_atom": -0.784, "band_gap_with_spin_orbit_eV": 0.08, "least_direct_gap_with_spin_orbit_eV": 0.08, "dimensions_of_bonding": 3, "is_polar": true, "nearest_neighbours_Å": {"As–I": 2.84, "Ga–I": 2.98, "K–I": 3.54}, "neighbours": {"K1": "6 I (3 at 3.54 and 3 at 3.79 Å) [3 more I at 4.49 Å]", "K2": "6 I (3 at 3.56 and 3 at 3.78 Å) [3 more I at 4.49 Å]", "Ga": "6 I (3 at 2.98 and 3 at 3.09 Å) [GaI₆ octahedron, angles 87 to 95°]", "As": "6 I (3 at 2.84 and 3 at 2.91 Å) [AsI₆ octahedron]", "I1": "1 As at 2.84 Å, 1 Ga at 3.09 Å (As–I–Ga 158°) and 2 K at 3.56 and 3.79 Å", "I2": "1 As at 2.91 Å, 1 Ga at 2.98 Å (As–I–Ga 156°) and 2 K at 3.54 and 3.78 Å"}, "lowest_mixture_of_other_formulas": [{"formula": "KGaI4", "space_group": "P2_1/c", "share_of_atoms": 0.6, "formation_energy_eV_per_atom": -0.978, "structure_is_from": "the Materials Project"}, {"formula": "KI", "space_group": "Fm-3m", "share_of_atoms": 0.2, "formation_energy_eV_per_atom": -1.693, "structure_is_from": "the Materials Project"}, {"formula": "AsI3", "space_group": "R-3", "share_of_atoms": 0.133, "formation_energy_eV_per_atom": -0.198, "structure_is_from": "the Materials Project"}, {"formula": "As", "share_of_atoms": 0.067}], "energy_above_that_mixture_meV_per_atom": 157}, "notes_on_the_results": {"notes": ["DFT reaches this structure both by itself and after a learned potential has taken the relaxation's first steps. No distortion of lower symmetry was looked for, except any that an order of spins or orbitals brings, so the crystal may be unstable against one.", "With a gap as narrow as this crystal's, r²SCAN+rVV10 can put the wrong valley lowest, as it does in Ge.", "The crystal's relaxation moved far from the starting structure.", "Through its 6 I, Ga shares corners with 6 As. Through its 6 I, As shares corners with 6 Ga. That count leaves out K.", "The formation energy is relative to bcc K, α-Ga, grey As and solid I₂.", "No moments survive from a start with parallel spins.", "The band gap is direct, at Γ.", "In r²SCAN+rVV10, a gap as narrow as this crystal's is often half the real one, or less."], "on_the_method": {"known_error": "On compounds with a large volume per atom in our tests, it missed measured formation enthalpies by 0.06 eV per atom and volumes by 1.7% on average. Its competing phases and elements may have used any of our builds. Put on one zero, their energies agreed within 0.13 meV per atom in nine of ten, but about one magnetic run in fifty ended in another state."}}, "run_times": {"relaxation_and_ground_state": ["The learned potential PET-MAD, first guess at the structure, which DFT may not use (10 atoms): 9 s on 4 vCPUs (Intel Xeon).", "Our DFT code, r²SCAN+rVV10 single point, 5 runs (10 atoms, 3×3×3 k-mesh): from 8 s to 28 s (spin-polarised) on 4 vCPUs (Intel Xeon), summing to 80 s.", "Our DFT code, r²SCAN+rVV10 relaxation, 2 runs (10 atoms): 10 s (5×5×5 k-mesh, 4 steps) and 20 s (4×4×4 k-mesh, 9 steps) on 16 vCPUs.", "Our DFT code, r²SCAN+rVV10 relaxation, 2 runs (10 atoms): 20 s (16 k-points, 8 steps) and 28 s (3×3×3 k-mesh, 6 steps) on 4 vCPUs (Intel Xeon).", "Our DFT code, r²SCAN+rVV10 single point with band energies (10 atoms, 4×4×4 k-mesh, bands at 70 k-points): 29 s on 16 vCPUs (Intel Xeon).", "Our DFT code, r²SCAN+rVV10 single point with band energies, 2 runs (10 atoms, 4×4×4 k-mesh, bands at 3 k-points): 12 to 29 s each on 4 vCPUs (Intel Xeon).", "Our DFT code, r²SCAN+rVV10+SOC single point with band energies, 2 runs (10 atoms, 3×3×3 k-mesh): 15 s (with a search for the band edges over many further k-points) and 17 s (bands at 6 k-points) on 16 vCPUs (Intel Xeon).", "Together these used 36 vCPU-minutes."]}}